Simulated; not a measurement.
{"formula": "Nb3Al", "space_group": "Pm-3n", "property": "relaxed structure and ground state", "method": {"name": "revPBE", "program": "dft", "in_general": "The crystal is relaxed with density functional theory in a plane-wave PAW code, using revPBE, a GGA functional, with spin. DFT starts from a learned potential's guess (PET-MAD or PET-OMat) where that lies near the starting structure, and from the starting structure too where the guess goes far. A few collinear magnetic orders are tried wherever a moment survives, and the relaxation keeps the starting symmetry unless such an order lowers it. All this is at 0 K, for perfectly ordered crystals, without zero-point energy, spin–orbit coupling, a Hubbard U or long-range dispersion forces."}, "values": {"volume_Å3_per_atom": 17.77, "density_g_per_cm3": 7.14, "formation_energy_eV_per_atom": -0.186, "band_gap_eV": 0.0, "magnetic_order": "none"}, "structure": {"cell": {"a": 5.219}, "sites": [["Nb", "6c", 0.25, 0, 0.5], ["Al", "2a", 0, 0, 0]], "relaxed_in": "revPBE", "starting_structure": "a calculated one from the Materials Project", "before_relaxation": {"space_group": "Pm-3n", "cell": {"a": 5.207}, "sites": [["Nb", "6c", 0.25, 0, 0.5], ["Al", "2a", 0, 0, 0]]}}, "notes_on_the_results": {"notes": ["Relaxed Nb₃Al: space group Pm-3n, 8 atoms in the primitive cell, 17.77 Å³ per atom, 7.14 g/cm³", "Neighbours: Nb has 10 Nb (2 at 2.61 and 8 at 3.20 Å) and 4 Al at 2.92 Å. Al has 12 Nb at 2.92 Å [icosahedron].", "Formation energy: −0.186 eV per atom, from bcc Nb (space group Im-3m) and fcc Al (space group Fm-3m).", "Magnetism: no moments. No lower state came from starting with parallel or opposed spins.", "Band gap (revPBE): none, so it is a metal. The density of states at the Fermi level, averaged over about 0.1 eV, is 1.80 per eV per atom."]}, "run_times": {"this_calculation": ["revPBE single point, 11 runs: from 4 s (8 atoms, 256 k-points, light settings) to 14 s (16 atoms, 128 k-points, spin-polarised, light settings) on 4 vCPUs (AMD EPYC), summing to 82 s.", "revPBE relaxation (8 atoms, 7×7×7 k-mesh, 4 steps): 6 s on 4 vCPUs (AMD EPYC).", "revPBE single point with band energies, 2 runs (8 atoms, 500 k-points, bands at 78 k-points): 6 to 7 s each on 4 vCPUs (AMD EPYC).", "Together these used 6.7 vCPU-minutes."]}}